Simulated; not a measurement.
{"formula": "Sc4Ir7Sn6", "space_group": "Im-3m", "property": "relaxed structure and formation energy", "method": {"name": "r²SCAN", "program": "our DFT code", "known_error": "On alloys and other crystals with few anions or none in our tests, it missed measured formation enthalpies by 0.05 eV per atom and volumes by 1.5% on average. Its competing phases and elements may have used any of our builds. Put on one zero, their energies agreed within 0.13 meV per atom in nine of ten, but about one magnetic run in fifty ended in another state."}, "notes": ["A learned potential took the relaxation's first steps, and DFT finished it. No distortion of lower symmetry was looked for, except any that an order of spins or orbitals brings, so the crystal may be unstable against one.", "The values with spin–orbit coupling rest on a further run, with no atom moved. All the others leave it out. In our tests on six compounds, our DFT code and VASP differed by 0.01 eV per atom on average in the coupling's effect on the formation energy.", "The hull is built from a list of measured and predicted phases of these elements, in the same method. Most of those were relaxed by a learned potential and then loosely by DFT, which in a few left the potential's cell as it was.", "In our tests the cohesive energies of 22 transition metals missed by 0.4 eV per atom on average, and a compound carries its elements' errors in proportion.", "The states at the Fermi level are averaged over about 0.1 eV.", "A label such as Ir1 counts that element's sites, in the structure's order.", "The formation energy is relative to hcp Sc (ferromagnetic in r²SCAN, unlike the real metal; the moments lower that metal by about 40 meV per Sc atom), fcc Ir and grey Sn.", "Our list of phases has no other structure of this formula, so none was compared.", "r²SCAN puts grey tin, the reference for Sn, about 0.1 eV per atom too far below white tin, the metal (against the real difference in Mehl et al., arXiv:2010.07168). So a metal's formation energy can be about 0.1 eV too high for each Sn atom, as our fit to measured intermetallics also finds, with a wide scatter. That changes its energy above the hull only where elemental Sn is a competing phase."], "values": {"formation_energy_eV_per_atom": -0.685, "energy_above_hull_meV_per_atom": 60, "cohesive_energy_eV_per_atom": 5.72, "band_gap_eV": 0.0, "states_at_fermi_level_per_eV_per_atom": 0.38, "unenhanced_sommerfeld_coefficient_mJ_per_K2_per_mol_of_atoms": 0.89, "density_g_per_cm3": 11.92, "volume_Å3_per_atom": 18.34, "magnetic_order": "none", "formation_energy_with_spin_orbit_eV_per_atom": -0.667, "band_gap_with_spin_orbit_eV": 0.0, "states_at_fermi_level_with_spin_orbit_per_eV_per_atom": 0.42, "dimensions_of_bonding": 3, "is_polar": false, "nearest_neighbours_Å": {"Ir–Sn": 2.65, "Sc–Ir": 3.02}, "neighbours": {"Sc": "6 Ir at 3.02 Å and 6 Sn at 3.06 Å [distorted cuboctahedron]", "Ir1": "6 Sn at 2.65 Å [octahedron]", "Ir2": "4 Sn at 2.68 Å, 4 Sc at 3.02 Å and 4 Ir at 3.02 Å [cuboctahedron]", "Sn": "5 Ir (1 at 2.65 and 4 at 2.68 Å) and 4 Sc at 3.06 Å"}, "shortest_distances_of_other_pairs_Å": {"Sn–Sn": 3.24}, "lowest_mixture_of_other_formulas": [{"formula": "Sc2Ir3Sn2", "space_group": "R3m", "share_of_atoms": 0.824, "formation_energy_eV_per_atom": -0.841, "structure_is_by_analogy": true}, {"formula": "IrSn2", "space_group": "Fm-3m", "share_of_atoms": 0.176, "formation_energy_eV_per_atom": -0.298, "structure_is_from": "the Materials Project"}], "energy_above_that_mixture_meV_per_atom": 60}, "structure": {"cell": {"a": 8.543}, "sites": [["Sc", "8c", 0.25, 0.25, 0.25], ["Ir", "2a", 0, 0, 0], ["Ir", "12d", 0.25, 0, 0.5], ["Sn", "12e", 0.3105, 0, 0]], "relaxed_in": "r²SCAN", "before_relaxation": {"source": "a guess, made by putting other elements into another crystal's structure, and relaxing or resizing it with learned potentials", "space_group": "Im-3m", "cell": {"a": 8.546}, "sites": [["Sc", "8c", 0.25, 0.25, 0.25], ["Ir", "2a", 0, 0, 0], ["Ir", "12d", 0.25, 0, 0.5], ["Sn", "12e", 0.3106, 0, 0]]}}, "notes_on_the_results": {"notes": ["The relaxed crystal is itself among the listed phases, one built by analogy with a form of Sc₄Ir₇Ge₆.", "No lower state came from starting with parallel spins."]}, "run_times": {"relaxation_and_ground_state": ["The learned potential PET-MAD, first guess at the structure, which DFT may not use (17 atoms): 8 s on 4 vCPUs (Intel Xeon).", "Our DFT code, r²SCAN single point, 5 runs (17 atoms): from 18 s (5×5×5 k-mesh, light settings) to 37 s (7×7×7 k-mesh) on 4 vCPUs (Intel Xeon), summing to 2.4 min.", "Our DFT code, r²SCAN relaxation (17 atoms, 5×5×5 k-mesh, 4 steps): 10 s on 16 vCPUs (Intel Xeon).", "Our DFT code, r²SCAN single point with band energies (17 atoms, 6×6×6 k-mesh, bands at 47 k-points): 11 s on 16 vCPUs (Intel Xeon).", "Our DFT code, r²SCAN single point with density of states (17 atoms, 4×4×4 k-mesh, 8×8×8 k-mesh for the density of states): 34 s on 4 vCPUs (Intel Xeon).", "Our DFT code, r²SCAN+SOC single point with density of states (17 atoms, 4×4×4 k-mesh, 8×8×8 k-mesh for the density of states): 17 s on 16 vCPUs (AMD EPYC).", "Together these used 23 vCPU-minutes."]}}